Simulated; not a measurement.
{"formula": "K2NHS2O7", "space_group": "P2_1/c", "property": "effective masses", "method": {"name": "r²SCAN without spin–orbit coupling or phonons, as the bare bands' conductivity masses, averaged over each edge's carriers at 300 K", "program": "The DFT code and BoltzTraP2 26.3.1", "known_error": "We have no test on bands as narrow as its holes', whose masses depend strongly on the functional, and whose real carriers often hop as small polarons, while in our tests the electrons' masses of 12 semiconductors were 8% off HSE06's."}, "notes": ["A carrier's mass is the harmonic mean over directions.", "The distance to the next band is the least at one k-point, among the states within 0.1 eV of the edge.", "A density-of-states mass gives the effective density of states at 300 K, and can lie under the conductivity mass where a band isn't parabolic.", "Values are capped at 50 mₑ. A heavier mass is only rough, and the interpolation's noise can make it far too light.", "The remaining notes are on the crystal's structure and ground state.", "The gap in r²SCAN is typically 20 to 30% too narrow, by our tests."], "structure": {"cell": {"a": 7.505, "b": 10.064, "c": 10.949, "beta": 109.78}, "sites": [["K", "4e", 0.0425, 0.2487, 0.0138], ["K", "4e", 0.3454, 0.5993, 0.8165], ["N", "4e", 0.3105, 0.0048, 0.8489], ["H", "4e", 0.3559, 0.5582, 0.4271], ["S", "4e", 0.0822, 0.5447, 0.2682], ["S", "4e", 0.4384, 0.242, 0.8717], ["O", "4e", 0.0277, 0.0161, 0.1477], ["O", "4e", 0.0186, 0.0291, 0.6475], ["O", "4e", 0.1124, 0.6859, 0.2536], ["O", "4e", 0.3007, 0.1324, 0.907], ["O", "4e", 0.3694, 0.6915, 0.5685], ["O", "4e", 0.3797, 0.2487, 0.2319], ["O", "4e", 0.3942, 0.1436, 0.437]], "relaxed_in": "r²SCAN", "starting_structure": "a measured one from the Crystallography Open Database"}, "values": {"electron_mass_mₑ": 1.3, "electron_masses_by_direction_mₑ": {"at 2° from a": 0.78, "at 2° from the normal to the ab plane": 1.1, "along b": 4.8}, "electron_density_of_states_mass_mₑ": 1.5, "effective_density_of_conduction_states_at_300_K_per_cm3": 4.7e+19, "conduction_bottom_at": "Γ", "distance_to_the_next_conduction_band_eV": 0.0, "hole_mass_mₑ": 14, "hole_masses_by_direction_mₑ": {"along b": 7.0, "along c": 15, "normal to the bc plane": "over 50"}, "hole_density_of_states_mass_mₑ": 12, "effective_density_of_valence_states_at_300_K_per_cm3": 1.1e+21, "valence_top_at": "Γ", "distance_to_the_next_valence_band_eV": 0.0}, "ground_state": {"method": "r²SCAN", "program": "dft", "energy_above_hull_meV_per_atom": 170, "magnetic_order": "none"}, "notes_on_the_results": {"notes": ["Holes, whose edge lies at Γ: 7.03 mₑ along b, 15.1 along c and 410 normal to the bc plane, with a harmonic mean of 14.2. Their density-of-states mass, with all bands and valleys, is 12.2 mₑ. At the edge's own wavevector, the next band lies 0.07 eV lower. Among the states within 0.1 eV of the edge, that vertical distance falls to zero."]}, "run_times": {"this_property": ["r²SCAN single point with band energies, 6 runs (52 atoms, 20 k-points): from 16 s (bands at 1 k-point) to 3.1 min (bands at 320 k-points) on 16 vCPUs (AMD EPYC), summing to 7.3 min.", "BoltzTraP2, band interpolation and Boltzmann transport (52 atoms, 16 bands, 387 irreducible k-points): 4 s on 4 vCPUs (Intel Xeon).", "Together these used 2.0 vCPU-hours."]}}